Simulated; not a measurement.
{"formula": "ZnCr2O4", "space_group": "Fd-3m", "property": "the elastic constants, and the bulk, shear and Young's moduli", "method": {"name": "small strains, starting from the crystal as relaxed in r²SCAN+U (U = 1 eV on Cr)", "program": "our DFT code", "run_in": "r²SCAN+U", "as_run": ["Our DFT code strained the relaxed crystal, in r²SCAN+U."], "in_general": "The cell is strained slightly along each independent direction, its atoms are relaxed, and the elastic constants are read from the stresses, in the ground state's own method and magnetic order. The moduli are Hill's means for a dense polycrystal at 0 K. They say how a perfect crystal gives at first, and nothing of when it yields or breaks. Our DFT code, VASP or ABINIT gives the forces and stresses, and our own scripts fit the constants to them. Outside our DFT code they also relax the atoms, and they correct VASP's stress for its cutoff."}, "notes": ["Our DFT code strained the relaxed crystal, in r²SCAN+U."], "values": {"bulk_modulus_in_GPa": 199, "shear_modulus_in_GPa": 79, "Young's_modulus_in_GPa": 209}, "structure": {"origin_choice": 2, "cell": {"a": 8.33}, "sites": [["Zn", "8a", 0.125, 0.125, 0.125], ["Cr", "16d", 0.5, 0.5, 0.5], ["O", "32e", 0.2611, 0.2611, 0.2611]], "relaxed_in": "r²SCAN+U (U = 1 eV on Cr)", "starting_structure": "a measured one from the Crystallography Open Database"}, "notes_on_the_results": {"notes": ["Elastic constants in GPa (atoms relaxed under strains of about 1%, averaged over magnetic domains): C₁₁ = 281, C₁₂ = 158, C₄₄ = 93.2.", "A polycrystal, by Hill's mean: bulk modulus 199 GPa, shear modulus 78.7 GPa, Young's modulus 209 GPa, Poisson's ratio 0.33."]}, "run_times": {"this_calculation": ["Our DFT code, r²SCAN+U relaxation in a fixed cell for the elastic constants, 5 runs (28 atoms, 64 k-points, spin-polarised): from 42 s (3 steps) to 11 min (5 steps) on 16 vCPUs, summing to 19 min."]}}